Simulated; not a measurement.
{"formula": "LiAgHfTe3", "space_group": "P2_1/m", "property": "orbital make-up of the electronic states", "method": {"name": "r²SCAN+rVV10, with Löwdin's projections of the states", "program": "our DFT code", "known_error": "In our tests on 61 crystals, our DFT code and VASP agreed within 0.05 eV on a centre and 1 point on a share nine times in ten, but another choice of orbitals often changes a share by 10 to 60% of itself, and typically moves a centre by 0.1 eV, or by 0.3 for an early metal's d and 0.7 for a metal's p."}, "notes": ["Our DFT code projects the states on free atoms' orbitals, made orthogonal by Löwdin's method, and our own script averages over energy, so counts and shares are approximate.", "A shell's centre is the mean energy of the middle 80% of its filled states, over all its element's atoms, and its marks are the means around their 10% and 90% points. Its count includes its share of the bonds, so a formally empty shell has one too.", "Energies are from the valence-band top, and states are counted down to −12 eV, or −17 for Hf 5d, Te 5s and Te 5p. A shell may have gaps between its marks, so its centre is a mean and needn't be a level. Weight in a distant band can pull a mark far out, and the centre too.", "The shares of the highest filled and the lowest empty state are means over any states that are degenerate with them. Those within 0.3 eV can differ, since a flatter band nearby can outweigh that state.", "The rest of the states lies in shells that aren't named, such as most elements' outer s, or in no orbital, as between the atoms. Most metals' empty p shells aren't projected on, so their neighbours' counts and shares take in part of that weight.", "These states are calculated without spin–orbit coupling, which would split Hf 5d and Te 5p.", "The remaining notes are on the crystal's structure and ground state.", "r²SCAN+rVV10 puts Cu's and Ag's filled d levels too high, so such a compound's gap is typically 0.6 to 1.1 eV too narrow, and can close.", "With spin–orbit coupling a gap in r²SCAN+rVV10 is usually too narrow, so it needn't be nearer the real one than the gap without."], "structure": {"cell": {"a": 8.169, "b": 4.087, "c": 9.898, "beta": 104}, "sites": [["Li", "2e", 0.1675, 0.25, 0.1756], ["Ag", "2e", 0.4202, 0.25, 0.9065], ["Hf", "2e", 0.8084, 0.25, 0.3246], ["Te", "2e", 0.4182, 0.25, 0.6328], ["Te", "2e", 0.7882, 0.25, 0.0304], ["Te", "2e", 0.9231, 0.25, 0.6379]], "relaxed_in": "r²SCAN+rVV10", "starting_structure": "a calculated one from the Alexandria database"}, "values": {"filled_shells": {"Ag 4d": {"electrons_per_atom": 9.8, "centre_eV": -4.83, "lower_mark_eV": -5.6, "upper_mark_eV": -3.1}, "Hf 5d": {"electrons_per_atom": 2.8, "centre_eV": null, "lower_mark_eV": null, "upper_mark_eV": -1.2}, "Te 5s": {"electrons_per_atom": 1.8, "centre_eV": -11.25, "lower_mark_eV": -11.9, "upper_mark_eV": -8.2}, "Te 5p": {"electrons_per_atom": 4.6, "centre_eV": -2.73, "lower_mark_eV": -5.0, "upper_mark_eV": -1.0}}, "shares_within_0.3_eV_of_the_valence_band_top_percent": {"Te 5p": 82, "Hf 5d": 9, "Ag 4d": 6, "the rest": 2}, "shares_within_0.3_eV_of_the_conduction_band_bottom_percent": {"Hf 5d": 75, "Te 5p": 15, "Te 5s": 1, "Ag 4d": 1, "the rest": 9}, "shares_of_the_highest_filled_state_percent": {"Te 5p": 78, "Hf 5d": 11, "Ag 4d": 10, "the rest": 1}, "shares_of_the_lowest_empty_state_percent": {"Hf 5d": 73, "Te 5p": 16, "Te 5s": 1, "Ag 4d": 1, "the rest": 9}}, "ground_state": {"method": "r²SCAN+rVV10", "program": "our DFT code", "energy_above_hull_meV_per_atom": 39, "magnetic_order": "none"}, "notes_on_the_results": {"notes": ["Part of Hf 5d lies far down, among the s bands, which pull its lower mark down to −8.5 eV, and can pull its centre too, which comes out at −3.02 eV, so neither is given as a value."]}, "run_times": {"this_property": ["Our DFT code, r²SCAN+rVV10 single point with density of states (12 atoms, 84 k-points, 588-point k-mesh for the density of states): 88 s on 16 vCPUs (Intel Xeon)."]}}